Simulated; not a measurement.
{"formula": "Bi3GaO6", "space_group": "Cmc2_1", "property": "point defect", "of": {"defect": "O vacancy", "site": ["O", "8b", 0.1494, 0.0334, 0.2598]}, "method": {"name": "r²SCAN supercell at one k-point, searched from several starting structures in PBEsol, corrected for its size, and set against HSE06's band edges", "program": "VASP 6.6.1, with our DFT code for the band edges and the permittivity, and pydefect 0.10.1 for the correction", "known_error": "Seven anion vacancies' levels were 0.6 eV from measured ones on average; formation energies were 0.5 eV off for Schottky and Frenkel pairs, nearly all in halides, and a like calculation of neutral oxygen vacancies was 0.8 eV off."}, "notes": ["The band edges are HSE06's, by our DFT code, 3.7 eV apart. Aligned by the mean electrostatic potential, HSE06's valence-band top lies 0.48 eV below r²SCAN's, and its conduction-band bottom 0.21 eV above r²SCAN's, whose gap is 3.00 eV with the supercell's settings. These values leave out spin–orbit coupling, which narrows the ground state's gap by 0.63 eV. Unless it is said below, a deep level stays put while those edges move, so its depth changes by that edge's shift.", "The remaining notes are on the crystal's structure and ground state.", "With spin–orbit coupling a gap in r²SCAN is usually too narrow, so it needn't be nearer the real one than the gap without."], "caution": "Some of these results are doubtful; see the notes after them.", "structure": {"cell": {"a": 9.516, "b": 11.87, "c": 5.447}, "sites": [["Bi", "4a", 0, 0.1005, 0], ["Bi", "8b", 0.1917, 0.3828, -0.0135], ["Ga", "4a", 0, 0.3047, 0.5409], ["O", "4a", 0, 0.276, 0.2131], ["O", "4a", 0, 0.4395, 0.7151], ["O", "8b", 0.1494, 0.0334, 0.2598], ["O", "8b", 0.1634, 0.2492, 0.6943]], "relaxed_in": "r²SCAN", "starting_structure": "a calculated one from the Alexandria database"}, "values": {"stable_charges": null, "transition_levels": null, "formation_energy_with_fermi_level_at_valence_band_top_eV": null, "formation_energy_with_fermi_level_in_mid_gap_eV": null}, "ground_state": {"method": "r²SCAN", "program": "our DFT code", "energy_above_hull_meV_per_atom": 58, "magnetic_order": "none"}, "notes_on_the_results": {"notes": ["By its imaginary polar vibration the perfect crystal would distort at 0 K, and these numbers are for the undistorted form.", "Charges from +2 to 0 were calculated, in a supercell of 80 atoms whose images lie 10.9 Å apart. There, at one mean-value k-point, away from Γ, VASP relaxed nine defect structures with PBEsol, and then, with r²SCAN, the best at each charge that the defect held. A relaxation stops, often at its first step in the second functional, once it is predicted to gain under 4 meV more in the first or 8 meV in the second, and that gain is counted. One that runs out of steps may have up to 50 meV left. The size correction (after Kumagai and Oba) uses a static permittivity taken as 25 to over 200 by axis. In our DFT code's perturbation theory with r²SCAN a polar vibration is imaginary, at 93i cm⁻¹, so the crystal has no static permittivity of its own, and that vibration is taken as real and very soft. Of three sites it is on the one that is lowest at a charge of +2, by 1.19 and 1.94 eV in PBEsol. Its other charges were started only there, and on another site its levels may differ. Of the four sites that O has, only three were calculated.", "The defect's levels aren't settled, since at a charge of +2, +1 and 0 the whole cell rearranged. Started from the same rearrangement, the perfect supercell falls by 0.51 eV in PBEsol, so at the search's rough settings the crystal itself isn't stable.", "These further numbers aren't settled. States at a charge of +2, +1 and 0 aren't counted, since the whole cell rearranged. If they are counted, then by r²SCAN's own states, at +2, +1 and 0, (+2/0) lies 1.34 eV below the conduction-band bottom, and the uncounted state at a charge of +1 misses being stable by 0.26 eV. A rearranged cell's energy may include the 0.51 eV that the perfect supercell gains too. The formation energy in mid-gap is then −0.67 eV, under the conditions of growth that favour the defect most.", "The remaining notes are on the crystal's structure and ground state.", "Without spin–orbit coupling, a wide gap in r²SCAN of an oxide of Bi is typically within about 10% of the measured edge of absorption."]}, "run_times": {"this_property": ["Our DFT code, r²SCAN single point (20 atoms, 32 k-points): 12 s on 4 vCPUs (AMD EPYC 9R45).", "Our DFT code, HSE06 single point with band energies (20 atoms, 16 k-points, bands at 3 k-points): 50 s on 16 vCPUs (AMD EPYC).", "Our DFT code, r²SCAN single point with band energies (20 atoms, 54 k-points, bands at 4 k-points): 10 s on 4 vCPUs (AMD EPYC 9R45).", "Our DFT code, r²SCAN DFPT Γ-point phonons, permittivity and Born charges with their ground state (20 atoms, 32 k-points, further k-points of its own for the field's response): 81 s on 16 vCPUs (Intel Xeon).", "pydefect, finite-size charge corrections, 8 runs: 3 to 4 s each on 4 vCPUs (AMD EPYC), summing to 28 s.", "Its runs, timed or not, include those on the perfect crystal, and any on an element, but not those behind its hull of competing phases."]}}